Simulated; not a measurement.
{"material": "amorphous Hf₆₃Ti₁₉Al₁₈ oxide", "nominal_atomic_percent": {"Al": 6.19, "Hf": 21.65, "O": 65.64, "Ti": 6.53}, "how_its_cells_were_made": "The learned potential PET-MAD-S 1.6 cooled 6 melts of about 99 atoms (starting temperature 3900 to 4400 K) at 85 to 97 K/ps, with its pressure corrected to DFT's, to 45% of their starting temperature, and then to 300 K in a few ps. VASP, in r²SCAN+rVV10 without spin, then relaxed each glass's atoms and volume at 0 K. Springs kept the hot anions from pairing. So fast a quench leaves more disorder than a real glass has, and the composition may really crystallise or unmix.", "cell": "Number 4 of 6. One cell's values scatter about the glass's.", "atoms_in_the_cell": {"Al": 6, "Hf": 21, "O": 63, "Ti": 6}, "structure": {"method": "A learned potential's quench, last relaxed in r²SCAN+rVV10 by our DFT code.", "cubic_cell_side_angstrom": 10.373, "positions_angstrom": {"Al": [[9.73, 6.58, 5.4], [10.08, 4.71, 8.24], [1.19, 7.45, 7.53], [2.25, 9.46, 1.48], [0.84, 9.03, 5.02], [8.7, 4.17, 3.63]], "Hf": [[7.91, 2.13, 6.5], [3.07, 4.07, 1.71], [0.1, 6.98, 0.02], [4.33, 7.63, 6.39], [4.98, 1.02, 6.85], [1.11, 1.69, 6.66], [5.36, 5.99, 3.87], [1.6, 4.59, 5.38], [10.23, 3.87, 0.9], [6.9, 9.05, 5.01], [2.92, 3.61, 8.88], [0.46, 1.51, 3.14], [7.13, 3.8, 9.44], [8.01, 1.17, 0.96], [6.61, 9.45, 8.95], [4.85, 1.34, 1.02], [2.03, 6.85, 2.84], [9.7, 9.8, 8.22], [3.46, 10.2, 4.21], [5.86, 2.37, 4.05], [2.69, 10.04, 8.69]], "O": [[7.8, 3.02, 4.71], [1.12, 6.42, 6.03], [10.17, 10.11, 4.06], [1.01, 3.69, 9.53], [9.28, 5.28, 9.88], [3.13, 10.24, 0.22], [4.69, 10.13, 2.56], [2.74, 8.34, 7.54], [0.02, 7.6, 3.94], [6.12, 5.97, 6.07], [8.42, 3.47, 7.9], [1.84, 0.12, 5.59], [7.18, 5.23, 3.32], [1.22, 5.76, 1.16], [0.93, 0.67, 8.48], [9.18, 5.12, 2.1], [1.39, 2.87, 1.82], [6.29, 2.08, 10.17], [6.91, 0.63, 7.6], [0.89, 6.14, 8.64], [0.75, 8.61, 9.21], [9.15, 5.91, 7.09], [3.53, 5.11, 10.26], [4.71, 10.2, 8.53], [8.28, 8.24, 8.41], [4.39, 2.77, 2.46], [7.79, 9.13, 3.23], [2.09, 0.33, 2.7], [0.6, 3.64, 7.03], [8.21, 7.61, 5.5], [6.18, 7.25, 2.16], [9.67, 0.2, 1.68], [0.89, 8.34, 1.59], [5.09, 4.12, 4.64], [5.91, 2.83, 6.57], [6.2, 8.33, 7.09], [2.43, 8.37, 4.31], [0.13, 8.63, 6.63], [3.12, 4.03, 6.78], [3.71, 6.05, 5.3], [5.37, 7.78, 10.0], [6.5, 5.07, 0.56], [3.37, 8.09, 1.74], [1.08, 2.54, 4.75], [9.56, 0.94, 6.7], [6.67, 0.71, 5.15], [5.13, 4.02, 8.59], [5.35, 7.96, 4.47], [8.79, 7.57, 1.17], [4.18, 1.57, 4.93], [9.86, 4.94, 4.72], [4.27, 6.24, 7.89], [4.44, 9.67, 5.93], [9.3, 2.7, 2.6], [3.93, 5.77, 2.49], [8.39, 0.07, 9.62], [1.93, 4.89, 3.45], [3.07, 1.6, 7.72], [6.62, 1.65, 2.32], [6.83, 5.81, 8.62], [6.2, 9.99, 0.58], [8.7, 2.81, 0.1], [3.49, 2.55, 0.09]], "Ti": [[9.47, 8.93, 2.65], [7.65, 6.07, 1.61], [5.04, 5.94, 9.48], [7.55, 6.8, 7.27], [4.92, 4.58, 6.55], [5.2, 8.54, 1.4]]}}, "density": {"method": "The volume that VASP's r²SCAN+rVV10 gave after the learned potential's quench.", "known_error": "It was 4% from the measured density (root mean square) in 45 oxide glasses and dense films.", "g_per_cm3": 7.75}, "thermal_conductivity": {"method": "Calculated by the harmonic theory of Allen and Feldman, in r²SCAN+rVV10 without spin, by our plane-wave PAW DFT code. That relaxed the cell's atoms again at its volume, to 0.003 eV/Å, and found its force constants by perturbation theory, at 500 eV and Γ. They were interpolated to 4×4×4 wavevectors, with the long-ranged forces of the Born charges. A mode's diffusivity sums its couplings to the others by the heat flux, and we gave that sum's delta function a Gaussian's standard deviation of 1.3 meV, which is four spacings of the lower half of the modes. The modes have Bose–Einstein statistics, and the structure is frozen at every temperature. Anharmonicity, the long free paths of sound waves, any electrons' heat and a film's interfaces are left out.", "known_error": "It usually reads low, and it failed its check on films. For about 55 bulk oxide glasses at room temperature, it gave a median 0.8 of the measured value, and 0.65 to 1.1 for eight in ten. About a quarter of those were measured as diffusivities, which we multiplied by our own heat capacities. For 19 oxide and nitride films the median was 0.8 too, but that range was 0.5 to 1.6, and it predicted the changes between one laboratory's films no better than assuming none. In–Zn and In–Ga–Zn oxides read 0.45 to 0.75, and no oxide of Hf or Zr could be checked. Other temperatures are nearly unchecked, and the cold values can be much lower still, as Si₃N₄'s was at 100 K.", "at_300_k_w_per_m_k": 0.911, "along_x_y_and_z_at_300_k_w_per_m_k": [0.887, 0.933, 0.912], "by_temperature_w_per_m_k": {"100 K": 0.394, "150 K": 0.577, "200 K": 0.723, "250 K": 0.832, "300 K": 0.911, "400 K": 1.01, "500 K": 1.07, "600 K": 1.1}}, "dielectric_response": {"method": "Perturbation theory in r²SCAN+rVV10 by our DFT code, on a shifted 2×2×2 mesh, with the ions' part from the harmonic modes at Γ. One soft mode can dominate that part in a cell.", "known_error": "These weren't themselves checked against measurements. In 356 oxide cells both constants were a median 2% above those of a method in VASP, whose static constant erred by about 25% against measured oxides. That one was 1.6 to 1.8 times too high for five of nine films with much La or Zr, and only 0.4 to 0.6 of the four highest measured constants, those of Nb₂O₅, SrTa₂O₆, LaLuO₃ and a bismuth borate.", "electronic_dielectric_constant": 4.45, "static_dielectric_constant": 28.4, "mean_born_charges_e": {"Al": 3.13, "Hf": 5.05, "O": -2.44, "Ti": 4.85}}, "run_times": ["r²SCAN+rVV10 relaxation, perturbation theory with a field and Allen–Feldman sums in our DFT code (96 atoms): 669 s on 16 vCPUs (AMD EPYC)."]}